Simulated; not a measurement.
{"formula": "CaV2O6", "space_group": "C222", "property": "band gap", "method": {"name": "HSE06, without phonons or spin–orbit coupling, but for the values that name the coupling", "program": "dft"}, "notes": ["Coordinates of k are in the reciprocal axes of the conventional cell."], "structure": {"cell": {"a": 7.894, "b": 12.336, "c": 7.554}, "sites": [["Ca", "2a", 0, 0, 0], ["Ca", "4h", 0, 0.2094, 0.5], ["V", "4k", 0.25, 0.25, 0.9174], ["V", "8l", 0.197, 0.4356, 0.2547], ["O", "4j", 0, 0.5, 0.2295], ["O", "8l", 0.0798, 0.2561, 0.7929], ["O", "8l", 0.1575, 0.0284, 0.7213], ["O", "8l", 0.2059, 0.352, 0.4263], ["O", "8l", 0.2315, 0.1304, 0.0548]], "relaxed_in": "r²SCAN", "starting_structure": "a guess, made by putting other elements into another crystal's structure, and relaxing or resizing it with learned potentials"}, "values": {"band_gap_eV": 4.07, "gap_type": "direct", "valence_top_at": "zone-boundary point k = (0, 1, 0.5)", "conduction_bottom_at": "zone-boundary point k = (0, 1, 0.5)", "least_direct_gap_eV": 4.07, "band_gap_with_spin_orbit_eV": 4.07}, "ground_state": {"method": "r²SCAN", "program": "dft", "energy_above_hull_meV_per_atom": 40, "band_gap_eV": 2.9, "magnetic_order": "none"}, "notes_on_the_results": {"notes": ["Spin–orbit coupling doesn't change the gap in r²SCAN on this structure, and so is taken not to change HSE06's.", "The remaining notes are on the crystal's structure and ground state.", "The crystal lies 40 meV per atom above another structure of this formula, one from the Materials Project in space group C2/m."], "on_the_method": {"known_error": "In our tests on 35 oxides of early transition metals to which it gave over 4 eV, HSE06's gap was always wider than the measured one, mostly an edge of absorption, by 1.0 eV on average."}}, "run_times": {"this_property": ["HSE06 single point with band energies (27 atoms, 36 k-points, bands at 3 k-points): 39 s on 16 vCPUs (AMD EPYC).", "r²SCAN+SOC single point with band energies (27 atoms, 36 k-points, with a search for the band edges over many further k-points): 2.1 min on 16 vCPUs (AMD EPYC).", "Together these used 43 vCPU-minutes.", "Of these, the runs added for a study of the band edges with spin–orbit coupling (methods run: r²SCAN+SOC) used 33 vCPU-minutes.", "A calculation may also rest on runs that weren't added for it."]}}